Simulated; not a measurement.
{"step": "IrCl(CO)3* → Ir(CO)3* + Cl*", "face": "IrSi(011)", "about": "Part of a network of reactions for the thermal atomic layer deposition of IrSi on itself. The slab was cut from the crystal at rev-vdW-DF2's lattice (a = 5.556, b = 3.295, c = 6.265 Å), and is 7.4 Å thick, with its lowest 50% of atoms held and Si outermost. In rev-vdW-DF2 it had the lowest surface energy, by only 1 to 3%, of 38 endings of 9 low-index faces that aren't polar, each in its smallest cell, at chemical potentials midway between those of the film's equilibria with its two neighbouring solids. In rev-vdW-DF2's tests of this slab with Cl, CO and an adatom, a finer k-mesh than the energies' moved an energy of adsorption by up to 0.03 eV (1.6%), and more held layers by 0.07 eV (4.1%), where the percentages are of those energies' mean size.", "method": "Plane-wave PAW DFT in our DFT code. rev-vdW-DF2 made the structures and vibrations, from starts that learned potentials proposed, and r²SCAN+rVV10, optB88-vdW and RPBE are single points on those structures. optB88-vdW is close kin to rev-vdW-DF2, so their agreement shows little, and RPBE has no dispersion, so it binds large fragments too weakly. A star marks what is adsorbed. Each fragment is alone in its cell on a clean face, where a film that grows is crowded and rough. Energies are electronic, with no zero-point energy unless they say so. The slab is Ir48Si48, with its lowest 48 atoms held, in a cell of 1.57 nm² by 25 Å, with a dipole correction. Its k-mesh is 2×2 shifted for structures and 2×2 shifted for energies, which are extrapolated from a Gaussian smearing of 0.2 eV. Each energy had a search for lower electronic states. rev-vdW-DF2's also tested for a magnet, and the other methods have spin only where it found one. Wavenumbers are with the slab held still, so by the reduced mass the stretch of a bond to one of its atoms is too low, by up to about half where that atom is much the lighter. Reactants and products are each at their lowest found, and apart, from runs that aren't among those timed here. For a metal complex that any cycle doses, a whole silane, H2, O2, O3 and N2O, that is only among the forms in which it lands from the gas. Free molecules and solids were relaxed in rev-vdW-DF2 too, in cells and meshes of their own, and each method has one cutoff for them and the slab. Atoms count as bonded within 1.22 times the sum of their covalent radii plus 0.1 Å, and hollows of different stacking aren't told apart.", "search": "The learned potential PET-MAD began 18 scans and 40 guesses with the bonds half made, and refined the lowest, which it also tried at 24 other places. Another learned potential climbed from 32 copies of the lowest tops. DFT tried 2 of the lowest paths, and a lower one may exist. Moves between sites and conformers are taken to be faster than the step. One calculator jumped between all these structures, which is the likely cause of any warning on its trajectory's energy.", "known_errors": ["Against 15 barriers of small molecules on Ru, Rh, Ir and NiAl, derived from measurements (three are those of functionals that match molecular beams, one of them RPBE), the mean absolute error was 0.41 eV (46% of the mean size) in rev-vdW-DF2, 0.50 (55%) in r²SCAN+rVV10, 0.35 (39%) in optB88-vdW and 0.16 (18%) in RPBE. On average rev-vdW-DF2 put the 7 from the gas 0.56 eV (77%) too low, the 5 splittings on the surface 0.29 eV (31%) too low and the 3 recombinations 0.28 eV (22%) too high. In rev-vdW-DF2, 29 differences between them of over 0.2 eV (0.87 on average) were 58% off, and 86% had the right sign. So rev-vdW-DF2 missed our pass mark (0.2 eV and 25%, with differences under 50% off and 85% right in sign). RPBE met it. Trends between faces are barely tested. No measured case had a halogen, a precursor or a large ligand, or was on Mo or a silicide.", "In all 26 whole reactions that were checked against tabulated enthalpies (of metal halides, carbonyls and RuO₄), all four methods put the way from the gaseous precursor to the film too far uphill, by a mean 1.6 to 1.9 eV a molecule (47% to 57% of the mean size). Their spread doesn't show this error, and how it's shared among the steps is unknown.", "A random 162 steps were searched again on PET-MAD alone, about three times as hard and from another seed. In rev-vdW-DF2 its top was over 0.1 eV lower (about 14% of a typical barrier) in 24, and that much higher in 11. Only 10 of the lower ones were converged saddles that lead to the products, and those were at most 0.5 eV lower.", "As a test of the program alone, VASP made r²SCAN+rVV10 single points on the same structures for 1099 steps of smaller fragments without spin. Its barriers differed from our DFT code's by a mean 0.004 eV (0.6% of their mean size), and by at most 0.03."], "outcome": "The top is a saddle that was converged on DFT's forces, with a negative curvature along its mode. DFT relaxations from its two sides gave the structures before and after it. Those could stop at 0.05 eV/Å, so either may be a shelf and no true minimum.", "top_above_the_reactants_eV": {"rev-vdW-DF2": 0.3, "r²SCAN+rVV10": 0.27, "optB88-vdW": 0.44, "RPBE": 0.55, "range": "0.28 eV, 72% of their mean size (0.17 eV without RPBE)"}, "top_above_the_free_molecule_eV": {"rev-vdW-DF2": -2.67, "r²SCAN+rVV10": -3.17, "optB88-vdW": -2.44, "RPBE": -1.03, "range": "2.14 eV, 92% of their mean size (0.73 eV without RPBE)", "signs": "agree"}, "reaction_energy_eV": {"rev-vdW-DF2": -0.9, "r²SCAN+rVV10": -1.04, "optB88-vdW": -0.7, "RPBE": -0.76, "range": "0.34 eV, 40% of their mean size (0.34 eV without RPBE)", "signs": "agree"}, "rates": {"about": "By transition-state theory, at kT/h over the highest in free energy of the top and the two sides, with no tunnelling, diffusion or count of equivalent paths. Where two fragments meet, a constant is per site, and is to be multiplied by both coverages. The adsorbate's atoms vibrate harmonically on a rigid slab, with imaginary modes and those under 50 cm⁻¹ raised to that, which understates the entropy of what is loosely bound.", "°C": [200, 300, 400], "forward": {"rev-vdW-DF2_zero_point_change_to_the_top_eV": 0.01, "rev-vdW-DF2_prefactor_over_the_top_at_300_°C_per_s": "3.0e+11", "log10_rate_constant_per_s": {"rev-vdW-DF2": [8.2, 8.8, 9.1], "r²SCAN+rVV10": [8.6, 9.1, 9.4], "optB88-vdW": [6.7, 7.5, 8.0], "RPBE": [5.6, 6.6, 7.3], "range": [3.0, 2.5, 2.1], "range_without_RPBE": [1.9, 1.6, 1.4]}}, "backward": {"rev-vdW-DF2_zero_point_change_to_the_top_eV": 0.0, "rev-vdW-DF2_prefactor_over_the_top_at_300_°C_per_s": "2.4e+12", "log10_rate_constant_per_s": {"rev-vdW-DF2": [-0.4, 1.9, 3.4], "r²SCAN+rVV10": [-1.5, 0.9, 2.6], "optB88-vdW": [0.2, 2.3, 3.8], "RPBE": [-1.5, 0.9, 2.6], "range": [1.7, 1.4, 1.2], "range_without_RPBE": [1.7, 1.4, 1.2]}}, "from_the_gas": {"about": "Of an ideal gas that is trapped at every collision, and then either leaves or takes this step, on 15 sites a nm².", "collisions_per_site_and_s_at_10_Pa": [4600.0, 4200.0, 3800.0], "log10_chance_per_collision": {"rev-vdW-DF2": [0.0, 0.0, 0.0], "r²SCAN+rVV10": [0.0, 0.0, 0.0], "optB88-vdW": [0.0, 0.0, 0.0], "RPBE": [0.0, 0.0, -0.1], "range": [0.0, 0.0, 0.1], "range_without_RPBE": [0.0, 0.0, 0.0]}}}, "in_rev-vdW-DF2": {"apart": {"IrCl(CO)3*": "Ir to 2 Ir and 1 Si; C to 1 Ir; Cl to 1 Si", "Ir(CO)3*": "Ir to 4 Ir and 2 Si; C to 1 Ir (×2); O to 1 Si", "Cl*": "Cl to 1 Si"}, "along_the_path": {"before": {"eV_against_the_top_on_the_structures_mesh": -0.01, "parting_Ir1–Cl8_Å": 2.68, "bonded": "Ir to 2 Ir; C to 1 Ir; C to 1 Ir and 1 Si; O to 1 Si; Cl to 1 Si"}, "top": {"eV_against_the_top_on_the_structures_mesh": 0.0, "parting_Ir1–Cl8_Å": 2.86, "bonded": "Ir to 3 Ir and 1 Si; C to 1 Ir; C to 1 Ir and 1 Si; O to 1 Si; Cl to 1 Si"}, "after": {"eV_against_the_top_on_the_structures_mesh": -0.47, "parting_Ir1–Cl8_Å": 3.69, "bonded": "Ir to 3 Ir and 2 Si; C to 1 Ir; C to 1 Ir and 1 Si; O to 1 Si; Cl to 1 Si"}}, "at_the_top": {"bonds_to_the_slab_Å": {"Ir1–Ir(s)": [2.93, 2.94, 2.98], "Ir1–Si(s)": [2.96], "C2–Ir(s)": [2.06], "C4–Ir(s)": [1.99], "C4–Si(s)": [2.29], "O5–Si(s)": [1.82], "Cl8–Si(s)": [2.15]}, "own_bonds_Å": {"Ir1–C2": 2.11, "C2–O3": 1.18, "Ir1–C4": 1.88, "C4–O5": 1.29, "Ir1–C6": 1.84, "C6–O7": 1.16}, "bader_charge_e": -1.38, "bader_charges_e": {"Ir1": 0.47, "C2": 0.8, "O3": -1.08, "C4": 0.48, "O5": -1.27, "C6": 0.97, "O7": -1.09, "Cl8": -0.67}, "work_function_eV": {"clean": 4.95, "with_it": 5.43}, "d_band_centre_of_the_bonded_atoms_when_clean_eV": -2.12, "largest_move_of_a_slab_atom_Å": 0.4, "wavenumbers_cm-1": "35i 49 53 70 75 92 97 143 178 212 283 349 395 420 428 448 483 515 529 537 808 1334 1805 2012", "structure_Å": "Ir1 0.00 0.00 1.57; C2 1.85 1.00 1.79; O3 2.41 1.42 2.74; C4 0.30 -1.79 1.11; O5 0.25 -2.95 1.68; C6 -0.62 -0.33 3.27; O7 -0.98 -0.59 4.34; Cl8 -1.64 2.25 2.24; Ir(s) 0.64 -1.55 -0.84; Ir(s) 2.14 1.00 -0.24; Ir(s) -1.94 -0.45 -0.59; Si(s) -1.78 1.88 0.13; Si(s) 0.43 -3.85 0.10"}}, "doubts": ["Some of these results are doubtful; see the notes after them."], "notes_on_the_results": {"doubts": ["On PET-MAD the molecule broke as it landed in 38 of 112 tries, so it probably also has a faster way to split than this one."]}, "run_times": ["a search for a fragment's poses with the learned potential PET-MAD (104 atoms): 1,069 s on 16 vCPUs (AMD EPYC).", "a search for a step's saddles with the learned potential PET-MAD (104 atoms): 993 s on 16 vCPUs (AMD EPYC).", "rev-vdW-DF2 search for a saddle and its ends in our DFT code, with the learned potential PET-MAD choosing the steps, 3 runs (104 atoms): 306 to 1,107 s each on 16 vCPUs (AMD EPYC, Intel Xeon).", "rev-vdW-DF2 relaxation of a slab in our DFT code (96 atoms): 55 s on 16 vCPUs (AMD EPYC).", "rev-vdW-DF2 single point on a slab in our DFT code, with a search for lower electronic states, 3 runs (96 to 104 atoms): 29 to 320 s each on 16 vCPUs (AMD EPYC).", "r²SCAN+rVV10 single point on a slab in our DFT code, with a search for lower electronic states, 2 runs (96 to 104 atoms): 116 to 315 s each on 16 vCPUs (AMD EPYC, Intel Xeon).", "optB88-vdW single point on a slab in our DFT code, with a search for lower electronic states, 2 runs (96 to 104 atoms): 31 to 56 s each on 16 vCPUs (AMD EPYC).", "RPBE single point on a slab in our DFT code, with a search for lower electronic states, 2 runs (96 to 104 atoms): 21 to 31 s each on 16 vCPUs (AMD EPYC).", "searches for saddles and their ends with a learned potential, and not DFT (104 atoms): 8 s on one shared H100.", "rev-vdW-DF2 force constants of an adsorbate by finite differences in our DFT code, 2 runs (104 atoms): 493 to 1,320 s each on 16 vCPUs (AMD EPYC)."]}